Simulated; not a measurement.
{"formula": "Rb6NbP4", "space_group": "P6_3mc", "property": "orbital make-up of the electronic states", "method": {"name": "r²SCAN+rVV10, with Löwdin's projections of the states", "program": "our DFT code", "known_error": "In our tests on 61 crystals, our DFT code and VASP agreed within 0.05 eV on a centre and 1 point on a share nine times in ten, but another choice of orbitals often changes a share by 10 to 60% of itself, and typically moves a centre by 0.1 eV, or by 0.3 for an early metal's d and 0.7 for a metal's p."}, "notes": ["Our DFT code projects the states on free atoms' orbitals, made orthogonal by Löwdin's method, and our own script averages over energy, so counts and shares are approximate.", "A shell's centre is the mean energy of the middle 80% of its filled states, over all its element's atoms, and its marks are the means around their 10% and 90% points. Its count includes its share of the bonds, so a formally empty shell has one too.", "Energies are from the Fermi level, and states are counted down to −17 eV. A shell may have gaps between its marks, so its centre is a mean and needn't be a level. Weight in a distant band can pull a mark far out, and the centre too.", "Densities of states are of both spins, and are converged to about 5%, except beside narrow peaks and in dips. Those at the Fermi level are averaged over about 0.1 eV, so beside a steep edge they take in its tail.", "The empty d shell of Rb isn't projected on, though those of Ca, Sr and Ba are. So the other atoms' figures take in part of that weight, and can read up to about a fifth higher than they would beside one of those three.", "The rest of the states lies in shells that aren't named, such as most elements' outer s, or in no orbital, as between the atoms. Most metals' empty p shells aren't projected on, so their neighbours' counts and shares take in part of that weight.", "These states are calculated without spin–orbit coupling, which would split Rb 4p.", "The remaining notes are on the crystal's structure and ground state.", "r²SCAN+rVV10 can give a metal moments that are too large, or that the real one lacks, and can choose the wrong order."], "structure": {"cell": {"a": 10.453, "c": 8.319}, "sites": [["Rb", "6c", 0.1447, 0.8553, 0], ["Rb", "6c", 0.4668, 0.5332, 0.3117], ["Nb", "2b", "1/3", "2/3", 0.7058], ["P", "2b", "1/3", "2/3", 0.9926], ["P", "6c", 0.2067, 0.7933, 0.6158]], "relaxed_in": "r²SCAN+rVV10", "starting_structure": "a calculated one from the Alexandria database"}, "values": {"filled_shells": {"Rb 4p": {"electrons_per_atom": 6.0, "centre_eV": -11.77, "lower_mark_eV": -12.1, "upper_mark_eV": -11.4}, "Nb 4d": {"electrons_per_atom": 4.1, "centre_eV": null, "lower_mark_eV": null, "upper_mark_eV": -1.5}, "P 3p": {"electrons_per_atom": 4.3, "centre_eV": -1.16, "lower_mark_eV": -1.9, "upper_mark_eV": -0.2}}, "states_at_the_fermi_level_per_eV_per_atom": 1.0, "mean_states_per_eV_per_atom_in_ranges_from_the_fermi_level": {"−1.5 to 0 eV": 0.72, "−0.3 to 0 eV": 0.79, "0 to 0.3 eV": 0.3, "0 to 1.5 eV": 0.12}, "shares_at_the_fermi_level_percent": {"P 3p": 92, "the rest": 8}, "states_at_the_fermi_level_per_eV_per_atom_of_its_element": {"Nb 4d": 0.025, "P 3p": 2.51}}, "ground_state": {"method": "r²SCAN+rVV10", "program": "our DFT code", "energy_above_hull_meV_per_atom": 34, "magnetic_order": "ferromagnetic", "kind_of_order_is_decided_in_this_method": false}, "notes_on_the_results": {"notes": ["Part of Nb 4d lies far down, among the s bands, which pull its lower mark down to −5.9 eV, and can pull its centre too, which comes out at −1.83 eV, so neither is given as a value.", "Within 1.5 eV of the Fermi level the density of states, per eV and atom and averaged over about 0.1 eV, is highest (1.45) at the lower end of that range. Unaveraged, it is under 0.002, as in a gap or a very light band, from about +0.29 to +1.19 eV.", "The remaining notes are on the crystal's structure and ground state.", "The ground state's Fermi level lies about 0.2 eV below a gap of about 0.9 eV, with 2 holes between them for every 22 atoms."]}, "run_times": {"this_property": ["Our DFT code, r²SCAN+rVV10 single point with density of states (22 atoms, 80 k-points, 8×8×8 k-mesh for the density of states, spin-polarised): 5.3 min on 16 vCPUs (Intel Xeon)."]}}